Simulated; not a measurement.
{"material": "amorphous Si₅₄B₃₄C₁₂ at 2.315 g/cm³", "nominal_atomic_percent": {"B": 34.0, "C": 12.0, "Si": 54.0}, "how_its_cells_were_made": "Learned potentials (NEPs) cooled 6 melts of about 100 atoms (starting temperature 2700 to 3700 K) at 5.8 to 30 K/ps, at the stated density. Of several coolings of each, the amorphous one of lowest energy was annealed by the learned potential PET-MAD. The amorphous ones were 4 from NEP89 and 2 from the NEP fitted to PBEsol. VASP, in r²SCAN+rVV10 without spin, then relaxed each glass's atoms at 0 K. Springs hindered gas molecules from forming while it was hot. The density is an input. So fast a quench leaves far more dangling bonds than a real film has, and the composition may really crystallise or unmix.", "cells": 6, "density": {"method": "It's an input.", "g_per_cm3": 2.31}, "pressure": {"method": "The static pressure at that density, in r²SCAN+rVV10 by our DFT code.", "known_error": "It was within 1.5 GPa of VASP's in 19 films. It depends on the quench, and isn't a prediction of a deposited film's stress.", "gpa": -4.5}, "thermal_conductivity": {"method": "Calculated by the harmonic theory of Allen and Feldman, in r²SCAN+rVV10 without spin, by our plane-wave PAW DFT code. That relaxed each cell's atoms again at its volume, to 0.003 eV/Å, and found its force constants by perturbation theory, at 500 eV and the k-point (¼, ¼, ¼). They were interpolated to 4×4×4 wavevectors. The long-ranged forces of the Born charges are left out in every cell, where the filled and empty levels at that k-point, which may be a defect's, lie within 0.5 eV, and the levels there are smeared by 0.05 eV. A mode's diffusivity sums its couplings to the others by the heat flux, and we gave that sum's delta function a Gaussian's standard deviation of 1.3 to 1.4 meV, which is four spacings of the lower half of the modes. The modes have Bose–Einstein statistics, and the structure is frozen at every temperature. Anharmonicity, the long free paths of sound waves, any electrons' heat and a film's interfaces are left out.", "known_error": "It failed its check, and can read far too low. For 17 films of silicon nitride, silicon and carbon at room temperature, it gave a median 0.7 of the measured value, and 0.4 to 1.0 for eight in ten. It told them apart no better than one constant does. Hydrogenated silicon came out at a third of the measured value, and a bulk diamond-like carbon at under a tenth. Three carbon films read 0.8 to 1.5 at room temperature, and 0.4 to 0.9 at 100 K.", "numerical_tests": "In tests on ten networks' cells, more k-points moved the value at 300 K by 1% or less, and the Born charges' forces by up to 3%. Twice the atoms raised silicon's by 11%. VASP's force constants, with our own sum, agreed within about 1% in one cell.", "cautions": ["Some of these results are doubtful; see the notes after them."], "at_300_k_w_per_m_k": 0.809, "its_standard_error_over_the_cells": 0.008, "by_cell_at_300_k_w_per_m_k": {"1": 0.796, "2": 0.81, "3": 0.824, "4": 0.787, "5": 0.836, "6": 0.799}, "thermal_diffusivity_at_300_k_mm2_per_s": 0.412, "by_temperature_w_per_m_k": {"100 K": 0.422, "150 K": 0.594, "200 K": 0.699, "250 K": 0.765, "300 K": 0.809, "400 K": 0.858, "500 K": 0.884, "600 K": 0.9}, "notes_on_the_results": {"cautions": ["In every cell, halving or doubling the Gaussian changes the value at 100 K by 14 to 17%."]}}, "minimum_thermal_conductivity": {"method": "Cahill and Pohl's formula, for comparison, with the speeds of sound from Voigt's averages of VASP's r²SCAN+rVV10 elastic constants. For those a learned potential proposed how the ions follow a strain.", "known_error": "For 17 films, the value at 300 K was a median 0.75 of the measured one, and 0.55 to 1.5 for eight in ten. It told them apart no better than one constant does.", "longitudinal_and_transverse_speeds_km_per_s": [8.55, 5.1], "at_300_k_w_per_m_k": 1.3, "at_high_temperature_w_per_m_k": 1.8}, "thermodynamics": {"method": "Our harmonic sums over the same r²SCAN+rVV10 modes of our DFT code, at constant volume.", "known_error": "They weren't checked against measurements. They leave out anharmonicity, expansion, the glass transition and the configurational entropy.", "heat_capacity_j_per_g_k": {"100 K": 0.275, "150 K": 0.47, "200 K": 0.63, "250 K": 0.754, "300 K": 0.848, "400 K": 0.975, "500 K": 1.05, "600 K": 1.1}, "vibrational_entropy_at_300_k_j_per_k_and_mole_of_atoms": 15.2, "zero_point_energy_mev_per_atom": 82.6}, "vibrations": {"method": "Our sums over the same harmonic r²SCAN+rVV10 modes and Allen–Feldman diffusivities of our DFT code, with the cells pooled. A participation ratio is 1 where all atoms share a mode's energy equally.", "known_error": "They weren't checked against measurements. In four cells of various glasses, VASP's wavenumbers agreed within about 5 cm⁻¹ (root mean square). So small a cell describes the lowest band poorly, and overstates a localised mode's participation ratio.", "columns": ["per cent of the modes", "their mean diffusivity in mm²/s", "per cent of the conductivity at 300 K", "their mean participation ratio at Γ"], "by_wavenumber_per_cm": {"0 to 100": [2.2, 1.888, 14.7, 0.16], "100 to 200": [15.0, 0.645, 32.5, 0.37], "200 to 300": [16.0, 0.509, 25.5, 0.41], "300 to 400": [16.1, 0.351, 15.9, 0.42], "400 to 500": [16.4, 0.198, 8.0, 0.34], "500 to 600": [9.5, 0.101, 2.0, 0.2], "600 to 700": [7.8, 0.069, 0.9, 0.13], "700 to 800": [7.0, 0.042, 0.4, 0.1], "800 to 900": [4.1, 0.023, 0.1, 0.07], "900 to 1000": [3.0, 0.027, 0.1, 0.07], "1000 to 1100": [1.8, 0.016, 0.0, 0.04], "1100 to 1200": [1.1, 0.002, 0.0, 0.03], "1200 to 1300": [0.1, 0.0, 0.0, 0.03], "1300 to 1400": [0.1, 0.0, 0.0, 0.02]}}, "run_times": ["r²SCAN+rVV10 relaxation, perturbation theory and Allen–Feldman sums in our DFT code, 6 runs (100 atoms): 430 to 535 s each on 16 vCPUs (AMD EPYC)."]}